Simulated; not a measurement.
{"formula": "SrMnF6", "space_group": "R-3m", "property": "phonon spectrum", "method": {"name": "harmonic phonons by finite displacements in r²SCAN+U", "program": "Our DFT code for the forces and phonopy 4.13 for the interpolation, with our own scripts for the force constants and sums", "known_error": "In our tests of r²SCAN, 11 of 136 crystals with a measured structure had an imaginary mode, and in 7 crystals whose lowest mode was at 20i to 73i cm⁻¹, VASP's lay within 9 cm⁻¹ of it."}, "notes": ["The force constants are from frozen waves at 6 distinct wavevectors, on a superlattice that is at least 12 Å across.", "The LO–TO splitting is from Born charges and ε∞ found by perturbation theory in our DFT code with PBEsol+U, on the crystal as relaxed in PBEsol+U, with a U of 3.9 eV on Mn, so the longitudinal modes and the highest frequency are less sure than the rest.", "The optical frequencies at Γ are without the shift of the longitudinal modes.", "The zone's boundary is listed only where a wave doubles the cell.", "The dispersion's lines are in the reciprocal axes of the conventional cell, and run from Γ up to the wave that doubles the primitive cell. A point with * is interpolated, which is least sure for the lowest branches, and can make a real mode imaginary. At ζ = 0 the longitudinal modes have their shift for that direction.", "A negative frequency is an imaginary one.", "Wavevectors q are in the reciprocal axes of the conventional cell. After ≡ comes the shortest equivalent one.", "The remaining notes are on the crystal's structure and ground state.", "In our tests on five chlorides and bromides, the gap in r²SCAN with a U was up to 1.5 eV too narrow. We have tested no fluoride, whose gap may be several eV too narrow.", "r²SCAN+U can choose the wrong magnetic order, or give one to a crystal that really has none."], "caution": "Some of these results are doubtful; see the notes after them.", "values": {"has_imaginary_modes": true, "most_imaginary_frequency_cm-1": -45, "most_imaginary_at": "Γ", "highest_frequency_cm-1": 711, "optical_frequencies_at_gamma_cm-1": [-45, 100, 100, 138, 143, 143, 245, 245, 270, 307, 312, 312, 317, 317, 359, 532, 532, 604, 604, 607, 627], "highest_longitudinal_frequency_at_gamma_cm-1": 698, "frequencies_at_zone_boundary_cm-1": {"q = (1/2, 0, 1/2)": [65, 73, 88, 105, 111, 112, 133, 149, 160, 225, 244, 263, 291, 312, 317, 329, 334, 372, 513, 521, 605, 617, 621, 711], "q = (0, 1/2, 1)": [74, 79, 84, 92, 98, 132, 147, 149, 154, 200, 240, 247, 280, 313, 314, 330, 349, 374, 504, 550, 592, 614, 652, 669], "q = (0, 0, 3/2) ≡ (0, 1, 1/2)": [88, 88, 96, 111, 111, 129, 139, 139, 169, 194, 231, 231, 289, 289, 318, 332, 332, 394, 549, 549, 603, 603, 618, 635]}, "dispersion_cm-1": {"(ζ, 0, 0)": {"ζ = 0": [-45, 0, 0, 0, 100, 138, 143, 143, 169, 245, 246, 270, 307, 312, 315, 317, 317, 359, 532, 532, 604, 607, 627, 691], "ζ = 3/8*": [40, 49, 82, 84, 93, 121, 145, 145, 151, 237, 244, 248, 298, 301, 313, 334, 335, 365, 516, 533, 602, 620, 630, 684], "ζ = 3/4*": [69, 77, 85, 95, 102, 132, 139, 144, 150, 217, 243, 245, 289, 299, 320, 336, 340, 374, 510, 528, 613, 613, 656, 664], "ζ = 9/8*": [74, 75, 87, 91, 98, 128, 142, 145, 149, 224, 241, 244, 289, 299, 321, 333, 340, 376, 511, 524, 612, 623, 649, 667], "ζ = 3/2": [74, 79, 84, 92, 98, 132, 147, 149, 154, 200, 240, 247, 280, 313, 314, 330, 349, 374, 504, 550, 592, 614, 652, 669]}, "(ζ, ζ, 0)": {"ζ = 0": [-45, 0, 0, 0, 100, 138, 143, 143, 169, 245, 246, 270, 307, 312, 315, 317, 317, 359, 532, 532, 604, 607, 627, 691], "ζ = 1/6*": [28, 40, 61, 69, 94, 134, 135, 144, 161, 244, 246, 252, 295, 307, 316, 324, 335, 363, 518, 535, 602, 622, 623, 687], "ζ = 1/4*": [42, 55, 85, 96, 102, 124, 129, 147, 154, 231, 245, 247, 287, 309, 321, 324, 342, 367, 510, 539, 599, 619, 633, 682], "ζ = 1/3*": [56, 67, 82, 108, 117, 119, 130, 148, 151, 215, 243, 247, 282, 311, 320, 326, 346, 370, 506, 544, 596, 616, 643, 676], "ζ = 1/2": [74, 79, 84, 92, 98, 132, 147, 149, 154, 200, 240, 247, 280, 313, 314, 330, 349, 374, 504, 550, 592, 614, 652, 669]}, "(0, 0, ζ)": {"ζ = 0": [-45, 0, 0, 0, 100, 100, 143, 143, 211, 245, 245, 270, 307, 312, 312, 317, 317, 362, 532, 532, 604, 604, 627, 698], "ζ = 3/8*": [30, 44, 44, 99, 109, 109, 132, 132, 184, 251, 251, 263, 305, 310, 310, 321, 321, 366, 514, 514, 623, 628, 628, 699], "ζ = 3/4": [62, 62, 93, 105, 105, 119, 133, 133, 153, 245, 249, 249, 300, 300, 314, 333, 333, 371, 508, 508, 611, 644, 644, 689], "ζ = 9/8*": [79, 79, 85, 98, 98, 139, 141, 146, 146, 218, 238, 238, 291, 291, 321, 335, 335, 382, 525, 525, 614, 627, 627, 657], "ζ = 3/2": [88, 88, 96, 111, 111, 129, 139, 139, 169, 194, 231, 231, 289, 289, 318, 332, 332, 394, 549, 549, 603, 603, 618, 635]}}, "density_of_states": {"bin_width_cm-1": 40, "percent_of_modes": [1, 7, 15, 14, 2, 5, 8, 12, 9, 4, 0, 0, 4, 4, 1, 10, 3, 2], "percent_imaginary": 0.1}, "mean_frequency_cm-1": null, "zero_point_energy_meV_per_atom": null, "vibrational_entropy_J_per_K_mol_atoms": null, "isochoric_heat_capacity_J_per_K_mol_atoms": null}, "structure": {"cell": {"a": 7.116, "c": 6.776}, "sites": [["Sr", "3a", 0, 0, 0], ["Mn", "3b", 0, 0, 0.5], ["F", "18h", 0.1168, 0.8832, 0.6614]], "relaxed_in": "r²SCAN+U (U = 1.7 eV on Mn)", "starting_structure": "a calculated one from the Materials Cloud three-dimensional crystals database, as copied in the data set Massive Atomic Diversity"}, "ground_state": {"method": "r²SCAN+U", "program": "our DFT code", "energy_above_hull_meV_per_atom": 0, "magnetic_order": "ferromagnetic", "kind_of_order_is_decided_in_this_method": false}, "notes_on_the_results": {"notes": ["There are imaginary modes at 1 of the 6 wavevectors that were calculated. The lowest calculated mode is 45i cm⁻¹ at Γ. It has 100% of its kinetic energy on F, and moves the atoms mostly perpendicular to c. F moves furthest. So the crystal would distort at 0 K, unless zero-point motion prevents it. Heat can make such a structure stable, which harmonic phonons can't show.", "The sums over the modes don't count as values, since they need every mode to be real. With every imaginary mode taken as a real one of the same size, the sums over the zone give a mean frequency of 301 cm⁻¹, a zero-point energy of 56.1 meV per atom, and at 298 K an entropy of 24.3 and a heat capacity of 20.3 J/(K·mol of atoms). The lowest gap in the spectrum runs from 269 to 280 cm⁻¹.", "The forces are those of its calculated ferromagnetic order at 0 K.", "The remaining notes are on the crystal's structure and ground state.", "The magnetic order is undecided, since the lowest states are too close to rank with confidence.", "The gap depends on the order: in r²SCAN+U and on the same k-points, another state, with opposed spins and no net moment, has a gap that is 0.13 eV wider."]}, "run_times": {"this_property": ["Our DFT code, r²SCAN+U single point, 9 runs (8 atoms, 128 k-points, spin-polarised): 10 to 24 s each on 4 vCPUs (AMD EPYC), summing to 3.3 min.", "Our DFT code, r²SCAN+U single point, 30 runs (spin-polarised): from 10 s (16 atoms, 64 k-points) to 40 s (32 atoms, 32 k-points) on 16 vCPUs (AMD EPYC), summing to 9.9 min.", "Our DFT code, PBEsol+U single point, 2 runs (8 atoms, spin-polarised): 5 s (100 k-points) and 7 s (432 k-points) on 4 vCPUs (AMD EPYC).", "Our DFT code, PBEsol+U relaxation (8 atoms, 100 k-points, spin-polarised, 5 steps): 10 s on 4 vCPUs (AMD EPYC).", "Our DFT code, PBEsol+U single point with band energies, 3 runs (8 atoms, 432 k-points, spin-polarised): from 10 s (bands at 11 k-points) to 11 s (bands at 31 k-points) on 4 vCPUs (AMD EPYC), summing to 32 s.", "Our DFT code, PBEsol+U DFPT permittivity and Born charges with their ground state (8 atoms, 100 k-points, 192-point k-mesh for the field's response in a reduced basis, 960-point k-mesh for the sum of the electric susceptibility, spin-polarised): 3.4 min on 4 vCPUs (AMD EPYC).", "phonopy, phonon spectrum and thermal properties from given force constants (8 atoms): 3 s on 4 vCPUs (AMD EPYC).", "phonopy, phonon density of states from given force constants (8 atoms): 2 s on 4 vCPUs (AMD EPYC).", "phonopy, phonon dispersion from given force constants (8 atoms): 2 s on 4 vCPUs (AMD EPYC).", "Together these used 3.1 vCPU-hours."]}}